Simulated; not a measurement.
{"molecule": "ReF2", "what": "The cross section and rate for the ionisation of rhenium difluoride by electrons, with its polarisability, in the gas", "formula": "F2Re", "about": "Each species is calculated as one molecule in vacuum, in its lowest form found. Molecules are chosen to fill series, and some have never been made.", "series": ["The ions of MF2, in the gas", "The ions of ReX2, in the gas", "The ions of ReOₙF2, in the gas", "The ions of ReFₙ, in the gas"], "method": {"structure": "The lowest form found of the neutral, a sextet, from starts that the learned potential OrbMol-v2 proposed. It was relaxed in ωB97X-D3(BJ), in PySCF.", "cross_section": "The binary-encounter-Bethe (BEB) model of Kim and Rudd (Phys. Rev. A 50, 3954), a formula with no fitted constant, on the binding and kinetic energies of Hartree–Fock orbitals from PySCF 2.15.1. Those are in def2-TZVP. The level with the largest share (100%) of the orbital that ωB97X-D3(BJ)'s ion lacks is moved to ωB97M-V's vertical ionisation energy, as is any that lies above that, and the others keep Hartree–Fock's energies, which are often too deep. The rates depend strongly on those levels, so they're rougher than the peak. It's the total over all the ions that a collision gives, but leaves out excitation followed by autoionisation. Orbitals of like energies are listed together. Atoms beyond Ne have that basis uncontracted, and SBKJC core potentials, after Huo and Kim (Chem. Phys. Lett. 319, 576). Ionisation from those cores is left out.", "on_G₀W₀'s_levels": "The same sum, on ωB97X-D3(BJ)'s orbitals in that basis, with their binding energies from PySCF's G₀W₀ (density-fitted, by analytic continuation), and with no level moved. Each estimates a band of the photoelectron spectrum, without spin–orbit coupling, though beyond about 20 eV a real band often breaks up into satellites. Levels that DFT puts deeper than 40 eV only keep DFT's energies, and are marked so. A level's make-up is Löwdin's, in the free atoms' orbitals. Each spin has levels of its own, which only roughly stand for the ion's multiplets.", "dipole_and_polarisability": "ωB97M-V without its VV10 term, in PySCF, with all electrons in x2c-TZVPPall and diffuse functions. The polarisability is the electronic part alone, from the dipole in small static fields."}, "checks_against_measurements": ["On 1 measured peak cross section of a transition metal's compound, BEB on Hartree–Fock's levels is off by 0.30 Å² (2.0%), but that is too few to judge. BEB on G₀W₀'s levels is off by 9.7%.", "The rates, and the cross sections away from the peak, aren't checked.", "On 23 measured first photoelectron bands of transition metals' compounds (mostly closed shells), G₀W₀ is off by a mean of 0.25 eV (2.6%) and at most 0.7 eV, which passes the limit of 5% that was set beforehand. Their deeper levels aren't checked.", "On 16 measured polarisabilities (of hydrides, halides, three metallocenes and OsO4), ωB97M-V is off by a mean of 0.31 Å³ (3.6%), which passes the limit of 6% that was set beforehand, as do its trends. It had no case like this one, so this counts as unchecked."], "vertical_ionisation_energy_eV": {"ωB97M-V": 9.89, "PBE0-D3(BJ)": 9.93, "r²SCAN-D4": 9.73, "B2GP-PLYP-D3(BJ)": 9.87, "CCSD(T)": 9.91}, "Hartree–Fock_orbitals_[binding_eV,kinetic_eV,electrons]": [[11.2, 29.1, 1], [11.7, 72.3, 2, "moved to the ionisation energy"], [13.7, 51.0, 2], [15.7, 81.4, 3], [16.0, 77.2, 2], [16.0, 86.2, 1], [16.5, 81.8, 2], [17.7, 68.9, 2], [18.1, 76.2, 2], [40.5, 106.2, 3], [41.2, 103.8, 1], [55.2, 54.5, 3], [63.0, 52.5, 3], [98.9, 40.2, 1], [104.4, 38.9, 1], [713.6, 1013.4, 4]], "BEB_cross_section_Å²": {"10 eV": 0.00839, "12 eV": 0.208, "15 eV": 0.661, "20 eV": 1.88, "30 eV": 3.97, "50 eV": 5.87, "70 eV": 6.57, "100 eV": 6.79, "200 eV": 5.97, "500 eV": 3.83, "1000 eV": 2.41}, "its_peak": {"eV": 97, "Å²": 6.8}, "BEB_rate_coefficient_for_Maxwellian_electrons_m³_per_s": {"kT = 2 eV": {"value": 1.1e-16, "with_the_methods'_highest_and_lowest_ionisation_energies": [1.1e-16, 1.2e-16]}, "kT = 3 eV": {"value": 9.8e-16, "with_the_methods'_highest_and_lowest_ionisation_energies": [9.7e-16, 1e-15]}, "kT = 5 eV": {"value": 6.9e-15, "with_the_methods'_highest_and_lowest_ionisation_energies": [6.9e-15, 7.1e-15]}, "kT = 10 eV": {"value": 3.9e-14, "with_the_methods'_highest_and_lowest_ionisation_energies": [3.9e-14, 4e-14]}}, "on_G₀W₀'s_levels": {"G₀W₀_levels_[binding_eV,kinetic_eV,electrons,make-up]": [[9.8, 72.8, 2, "68% Re 5d, 30% F 2p"], [10.9, 28.6, 1, "59% Re 6s, 37% Re 5d"], [11.8, 50.1, 2, "99% Re 5d"], [13.8, 80.8, 2, "98% F 2p"], [14.2, 75.3, 2, "86% F 2p"], [14.3, 85.2, 4, "99% F 2p"], [15.4, 69.0, 2, "69% F 2p, 31% Re 5d"], [16.0, 77.8, 1, "82% F 2p"], [16.5, 76.5, 1, "77% F 2p"], [35.0, 107.6, 3, "95% F 2s"], [35.5, 104.8, 1, "88% F 2s"], [51.7, 54.2, 3, "99% Re 5p", "DFT's"], [55.1, 53.2, 3, "99% Re 5p", "DFT's"], [90.3, 40.6, 1, "100% Re 5s", "DFT's"], [92.9, 40.1, 1, "100% Re 5s", "DFT's"], [672.5, 1012.9, 4, "100% F 1s", "DFT's"]], "BEB_cross_section_Å²": {"10 eV": 0.0184, "12 eV": 0.256, "15 eV": 0.973, "20 eV": 2.67, "30 eV": 5.02, "50 eV": 7.08, "70 eV": 7.8, "100 eV": 7.96, "200 eV": 6.88, "500 eV": 4.36, "1000 eV": 2.73}, "its_peak": {"eV": 92, "Å²": 7.98}, "BEB_rate_coefficient_for_Maxwellian_electrons_m³_per_s": {"kT = 2 eV": 1.6e-16, "kT = 3 eV": 1.4e-15, "kT = 5 eV": 9.4e-15, "kT = 10 eV": 5.1e-14}, "agreement": "Its first level, at 9.76 eV, is 2% below ωB97M-V's vertical ionisation energy without its spin–orbit shift. Its peak is 17% above that on Hartree–Fock's levels, and its rate at kT = 3 eV is 41% above theirs."}, "in_ωB97M-V": {"dipole_moment_D": 0.0, "mean_polarisability_Å³": 5.77}, "atoms_in_ωB97X-D3(BJ)_Å": "Re 0.000 0.000 0.000; F 1.801 -0.163 0.660; F -1.801 0.163 -0.660", "run_times": ["ωB97X-D3(BJ) relaxations of a neutral species, with its vibrations, and its single points in four functionals and with spin–orbit coupling, and its ions at that structure, its Hartree–Fock orbitals and its dipole in small fields, in PySCF (3 atoms): 705 s on 4 vCPUs (AMD EPYC).", "ωB97X-D3(BJ) single points of a neutral and its cation, with the neutral's Hartree–Fock orbitals and G0W0 levels, in PySCF (3 atoms): 22 s on 4 vCPUs (AMD EPYC)."]}